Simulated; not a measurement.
{"fragment": "Co(CO)", "formula": "CoCO", "covered_by": "AlCl*, 5 in the cell, or 5.5 a nm²", "face": "CoAl(110)", "about": "Part of a network of reactions for the thermal atomic layer deposition of CoAl on itself. The slab was cut from the crystal at rev-vdW-DF2's lattice (a = 2.839 Å), and is 6.2 Å thick, with its lowest 50% of atoms held and Al and Co outermost. It's the face that NiAl and RhAl have lowest in rev-vdW-DF2, and its surface energy is 5% above that of CoAl's own lowest, (210), at the middle of the film's range of chemical potentials. In rev-vdW-DF2's tests of this slab with Cl, CO and an adatom, a finer k-mesh than the energies' moved an energy of adsorption by up to 0.02 eV (0.8%), a wider cell (where the site was the same) by 0.006 eV (0.3%), and more held layers by 0.04 eV (1.9%), where the percentages are of those energies' mean size. The clean slab has no moment in rev-vdW-DF2, but r²SCAN+rVV10 has a magnetic state that is 41 meV an atom lower, which isn't used.", "method": "Plane-wave PAW DFT in our DFT code. rev-vdW-DF2 made the structures and vibrations, from starts that learned potentials proposed, and r²SCAN+rVV10, optB88-vdW and RPBE are single points on those structures. optB88-vdW is close kin to rev-vdW-DF2, so their agreement shows little. RPBE has no dispersion, so it binds large fragments too weakly, to the slab and to each other. A star marks what is adsorbed. Energies are electronic, with no zero-point energy unless they say so. PET-MAD ran with D3 dispersion. The slab is Al32Co32, with its lowest 32 atoms held, in a cell of 0.91 nm² by 25 Å, with a dipole correction. Its k-mesh is 2×2 shifted for structures and 3×3 shifted for energies, which are extrapolated from a Gaussian smearing of 0.2 eV. Each energy had a search for lower electronic states. rev-vdW-DF2's also tested for a magnet, and the other methods have spin only where it found one. In a bond or a structure the slab's atoms are marked (s) and the layer's (l), and z is from the slab's highest atom under the layer alone. Atoms count as bonded within 1.22 times the sum of their covalent radii plus 0.1 Å, and hollows of different stacking aren't told apart. Wavenumbers are with the slab held still, so by the reduced mass the stretch of a bond to one of its atoms is too low, by up to about half where that atom is much the lighter. The layer is held still too, so the stretch of a heavy atom's bond to one of its light atoms can be several times too low. The layer's copies are spectators, and whatever the equation names is added to them. Every structure has that same count, which stay whole on the slab but are arranged anew, and its energy is taken against the layer alone, as its own search arranged it, which needn't be the lowest way. What is added can squeeze the spectators into the rest of a small cell, which can cost more than on a wide face at this coverage. Only a metal atom that is added, bare or in a complex, may bond to spectators, and not if one of its ligands is their like. Any other bond to one counts as another species, and so as another step. Whether such a layer would form, or last at a process's temperature, isn't tested here.", "the_layer_alone_in_rev-vdW-DF2": {"copies_by_their_bonds": {"Al to 2 Al and 2 Co": 5}, "contacts_of_bonding_length_between_copies": {"Al–Cl": 4, "Al–Al": 3}}, "known_errors": ["Against 9 binding energies of H, O and small molecules on Ru, Rh and Ir, derived from measurements, the mean absolute error was 0.33 eV (29% of the mean size) in rev-vdW-DF2, 0.49 (43%) in r²SCAN+rVV10, 0.33 (29%) in optB88-vdW and 0.29 (25%) in RPBE. In rev-vdW-DF2, all of them were too strong. RPBE's error is mostly that of NH₃ and two alkanes, which it binds too weakly or not at all. In rev-vdW-DF2, 7 differences between them of over 0.2 eV (0.61 on average) were 25% off, and 100% had the right sign. So rev-vdW-DF2 missed our pass mark (0.2 eV and 25%, with differences under 50% off and 85% right in sign). Trends between faces are barely tested. No measured case had a halogen, a precursor or a large ligand, or was on Mo or a compound.", "In all 26 whole reactions that were checked against tabulated enthalpies (of metal halides, carbonyls and RuO₄), all four methods put the way from the gaseous precursor to the film too far uphill, by a mean 1.6 to 1.9 eV a molecule (47% to 57% of the mean size). Their spread doesn't show this error, and how it's shared among the steps is unknown.", "That check is of clean faces. Among spectators only two values were checked, water's binding among O on Ru and CO's barrier to burning among O on Rh (with 0.44 of a layer, against the measured 0.5), and the mean absolute error was 0.18 eV (20% of the mean size) in rev-vdW-DF2, 0.33 (37%) in r²SCAN+rVV10, 0.18 (21%) in optB88-vdW and 0.27 (30%) in RPBE. These are too few for a pass.", "A lower arrangement may exist. A fragment that is no step's reactant has seldom had such a start.", "Of 161 random states and tops on covered faces, a search twice as long from another seed found one lower by over 0.1 eV for 29 (18%), by 1.12 eV at most, and only a higher one for 25. It found one for 1 of the 2 that had none.", "In 14 random cases with no spin in the narrower cells, VASP's r²SCAN+rVV10 gave the saddles' heights over their two ends within 0.008 eV of this program's on average (1.0% of their mean size), and 0.04 eV at worst."], "search": "The learned potential PET-MAD relaxed 72 starts, and then 32 changes to the lowest. One more had DFT's state on the clean face, held while the spectators settled. Some were set aside, as a spectator broke up (16 starts); it bonded to a spectator (6 starts); a spectator rose out of contact with the slab (1 start); it broke up (1 start). Another learned potential relaxed the lowest again. DFT relaxed 6 of the proposed structures.", "reaction": "Co(solid) + CH4(g) + H2O(g) → Co(CO)* + 3 H2(g)", "its_energy_eV": {"covered": {"rev-vdW-DF2": 1.2, "r²SCAN+rVV10": 1.75, "optB88-vdW": 1.03, "RPBE": 1.56, "range": "0.72 eV, 52% of their mean size (0.72 eV without RPBE)", "signs": "agree"}, "clean": {"rev-vdW-DF2": 1.94, "optB88-vdW": 1.85, "RPBE": 2.11}}, "rise_from_the_clean_face_eV": {"rev-vdW-DF2": -0.74, "optB88-vdW": -0.81, "RPBE": -0.55, "range": "0.26 eV, 37% of their mean size (0.07 eV without RPBE)", "signs": "agree"}, "in_rev-vdW-DF2": {"bonded": "Co to 2 Al and 1 Co; Co to a spectator's Al (×2)", "bonded_on_the_clean_face": "Co to 2 Al and 2 Co; C to 1 Co", "bonds_to_the_slab_Å": {"Co1–Al(s)": [2.36, 2.37], "Co1–Co(s)": [2.52]}, "own_bonds_Å": {"Co1–C2": 1.73, "C2–O3": 1.16}, "bader_charge_e": -1.5, "bader_charges_e": {"Co1": -1.14, "C2": 0.74, "O3": -1.1}, "work_function_eV": {"the_layer_alone": 4.91, "with_it": 5.51}, "wavenumbers_cm-1": "36 92 140 170 228 412 444 555 1938", "to_the_nearest_spectators_Å": ["Co1–Al(l) 2.37", "Co1–Al(l) 2.40", "C2–Cl(l) 3.38"], "structure_Å": "Co1 0.00 0.00 1.65; C2 -0.21 0.57 3.28; O3 -0.31 0.97 4.37; Al(s) -0.94 -1.09 -0.21; Al(s) 0.71 1.48 -0.06; Co(s) 1.52 -0.90 -0.14; Al(l) 2.36 0.16 1.90; Al(l) -2.39 0.29 1.71; Cl(l) 2.85 2.00 3.55"}, "notes": ["The solid metal has r²SCAN+rVV10's own change with spin, which is larger than rev-vdW-DF2's. So no energy against it is given in that method where the surface takes rev-vdW-DF2's."], "doubts": ["Some of these results are doubtful; see the notes after them."], "notes_on_the_results": {"doubts": ["Co(CO)* on the clean face has a moment, but r²SCAN+rVV10 would make the whole slab a magnet. So that method ran without spin, and its energy includes rev-vdW-DF2's change with spin, of -0.35 eV."]}, "run_times": ["a search for a fragment's layers with the learned potential PET-MAD (84 atoms): 1,362 s on 16 vCPUs (AMD EPYC).", "anneals by molecular dynamics, and relaxations with a learned potential, and not DFT (74 atoms): 92 s on one shared H100.", "relaxations with a learned potential, and not DFT, 2 runs (74 to 77 atoms): 1 to 2 s each on one shared H100.", "rev-vdW-DF2 relaxation of a slab in our DFT code, 11 runs (74 to 77 atoms): 33 to 433 s each on 16 vCPUs (AMD EPYC, Intel Xeon).", "rev-vdW-DF2 single point on a slab in our DFT code, with a search for lower electronic states, 5 runs (74 to 77 atoms): 40 to 1,224 s each on 16 vCPUs (AMD EPYC, Intel Xeon).", "a search for a fragment's poses with the learned potential PET-MAD (67 atoms): 413 s on 16 vCPUs (AMD EPYC).", "a search for a fragment's poses among spectators with the learned potential PET-MAD (77 atoms): 579 s on 16 vCPUs (Intel Xeon).", "a search for spectators' places around a held fragment with the learned potential PET-MAD (77 atoms): 142 s on 16 vCPUs (AMD EPYC).", "r²SCAN+rVV10 single point on a slab in our DFT code, with a search for lower electronic states, 2 runs (74 to 77 atoms): 94 to 210 s each on 16 vCPUs (AMD EPYC, Intel Xeon).", "optB88-vdW single point on a slab in our DFT code, with a search for lower electronic states, 2 runs (74 to 77 atoms): 34 to 68 s each on 16 vCPUs (AMD EPYC).", "RPBE single point on a slab in our DFT code, with a search for lower electronic states, 2 runs (74 to 77 atoms): 45 to 54 s each on 16 vCPUs (AMD EPYC, Intel Xeon).", "rev-vdW-DF2 force constants of an adsorbate by finite differences in our DFT code (77 atoms): 257 s on 16 vCPUs (AMD EPYC)."]}